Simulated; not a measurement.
{"formula": "Ca2MgWO6", "space_group": "P2_1/c", "property": "band gap under pressure", "method": {"name": "r²SCAN, from cells of slightly less and more volume with the shape and atoms relaxed, at 0 K", "program": "dft", "known_error": "In our tests of r²SCAN on nine mostly stiff crystals without moments, the gap's dE/d ln V was on average 1.0 eV from the measured one and its dE/dP 7 meV per GPa, though a soft crystal's error per GPa can be many times that."}, "notes": ["The slopes leave out spin–orbit coupling, which can change them.", "The remaining notes are on the crystal's structure and ground state.", "In a wide-gap oxide of Ti, V, Nb, Ta, Mo or W, the gap in r²SCAN is typically 0 to 15% below the measured edge of absorption, by our tests."], "caution": "Some of these results are doubtful; see the notes after them.", "values": {"gap_slope_with_pressure_meV_per_GPa": 11.5, "gap_slope_with_log_volume_eV": -1.73, "least_direct_gap_slope_with_log_volume_eV": -0.84, "hydrostatic_bulk_modulus_GPa": 150}, "structure": {"cell": {"a": 5.402, "b": 5.556, "c": 9.396, "beta": 124.95}, "sites": [["Ca", "4e", 0.2362, 0.0509, 0.7478], ["Mg", "2a", 0, 0, 0], ["W", "2d", 0.5, 0, 0.5], ["O", "4e", 0.17, 0.1953, 0.4563], ["O", "4e", 0.2589, 0.7162, 0.4509], ["O", "4e", 0.3483, 0.0276, 0.2595]], "relaxed_in": "r²SCAN", "starting_structure": "a measured one from the Crystallography Open Database"}, "ground_state": {"method": "r²SCAN", "program": "dft", "energy_above_hull_meV_per_atom": 0, "band_gap_eV": 3.83, "band_gap_with_spin_orbit_eV": 3.75, "magnetic_order": "none"}, "notes_on_the_results": {"notes": ["With 2% less and more volume (steps of 0.02 in ln V), and the shape and atoms relaxed, the pressure changes by +3.14 and −2.87 GPa, which is a bulk modulus of 150 GPa. Each 1% of volume changes a by 0.32%, b by 0.33% and c by 0.35%, and the angles too.", "The r²SCAN gap changes by +35 meV when squeezed and by −34 meV when stretched, so dE/d ln V is −1.73 eV and dE/dP is 11.5 meV per GPa.", "The least direct gap changes by +17 meV when squeezed and by −17 meV when stretched, so its dE/d ln V is −0.84 eV and its dE/dP is 5.6 meV per GPa.", "A slope of under 1 eV in the volume is within the method's error, so even its sign is unsure."]}, "run_times": {"this_property": ["r²SCAN relaxation in a fixed cell, 7 runs (20 atoms, 180 k-points): from 12 s (1 step) to 22 s (4 steps) on 16 vCPUs (AMD EPYC), summing to 2.0 min.", "r²SCAN single point with band energies, 3 runs (20 atoms, 36 k-points): from 8 s (bands at 48 k-points) to 13 s (bands at 70 k-points) on 16 vCPUs (AMD EPYC), summing to 31 s.", "Together these used 41 vCPU-minutes."]}}